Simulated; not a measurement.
{"formula": "YPt8", "space_group": "I4/mmm", "property": "relaxed structure and formation energy", "method": {"name": "r²SCAN", "program": "our DFT code", "known_error": "On alloys and other crystals with few anions or none in our tests, it missed measured formation enthalpies by 0.05 eV per atom and volumes by 1.5% on average. Its competing phases and elements may have used any of our builds. Put on one zero, their energies agreed within 0.13 meV per atom in nine of ten, but about one magnetic run in fifty ended in another state."}, "notes": ["A learned potential took the relaxation's first steps, and DFT finished it. No distortion of lower symmetry was looked for, except any that an order of spins or orbitals brings, so the crystal may be unstable against one.", "The values with spin–orbit coupling rest on a further run, with no atom moved. All the others leave it out. In our tests on six compounds, our DFT code and VASP differed by 0.01 eV per atom on average in the coupling's effect on the formation energy.", "The hull is built from a list of measured and predicted phases of these elements, in the same method. Most of those were relaxed by a learned potential and then loosely by DFT, which in a few left the potential's cell as it was.", "In our tests the cohesive energies of 22 transition metals missed by 0.4 eV per atom on average, and a compound carries its elements' errors in proportion.", "The states at the Fermi level are averaged over about 0.1 eV.", "A label such as Pt1 counts that element's sites, in the structure's order.", "The formation energy is relative to hcp Y (ferromagnetic in r²SCAN, unlike the real metal; the moments lower that metal by about 40 meV per Y atom) and fcc Pt.", "Our list of phases has no other structure of this formula, so none was compared."], "values": {"formation_energy_eV_per_atom": -0.444, "energy_above_hull_meV_per_atom": 50, "cohesive_energy_eV_per_atom": 5.95, "band_gap_eV": 0.0, "states_at_fermi_level_per_eV_per_atom": 1.07, "unenhanced_sommerfeld_coefficient_mJ_per_K2_per_mol_of_atoms": 2.52, "density_g_per_cm3": 18.86, "volume_Å3_per_atom": 16.14, "magnetic_order": "none", "formation_energy_with_spin_orbit_eV_per_atom": -0.419, "band_gap_with_spin_orbit_eV": 0.0, "states_at_fermi_level_with_spin_orbit_per_eV_per_atom": 1.07, "dimensions_of_bonding": 3, "is_polar": false, "nearest_neighbours_Å": {"Pt–Pt": 2.79, "Y–Pt": 2.85}, "neighbours": {"Y": "12 Pt (4 at 2.85 and 8 at 2.86 Å) [cuboctahedron]", "Pt1": "10 Pt at 2.79 to 2.88 Å and 2 Y at 2.86 Å [cuboctahedron]", "Pt2": "11 Pt (1 at 2.81, 6 at 2.82 and 4 at 2.84 Å) and 1 Y at 2.85 Å [cuboctahedron]"}, "lowest_mixture_of_other_formulas": [{"formula": "YPt5", "space_group": "P6/mmm", "share_of_atoms": 0.667, "formation_energy_eV_per_atom": -0.741, "structure_is_by_analogy": true}, {"formula": "Pt", "share_of_atoms": 0.333}], "energy_above_that_mixture_meV_per_atom": 50}, "structure": {"cell": {"a": 8.519, "c": 4.003}, "sites": [["Y", "2a", 0, 0, 0], ["Pt", "8h", 0.331, 0.331, 0], ["Pt", "8i", 0.3348, 0, 0]], "relaxed_in": "r²SCAN", "before_relaxation": {"source": "a calculated one from the Alexandria database", "space_group": "I4/mmm", "cell": {"a": 8.591, "c": 4.034}, "sites": [["Y", "2a", 0, 0, 0], ["Pt", "8h", 0.3307, 0.3307, 0], ["Pt", "8i", 0.335, 0, 0]]}}, "notes_on_the_results": {"notes": ["No lower state came from starting with parallel or opposed spins."]}, "run_times": {"relaxation_and_ground_state": ["The learned potential PET-MAD, first guess at the structure, which DFT may not use (9 atoms): 11 s on 4 vCPUs (AMD EPYC).", "Our DFT code, r²SCAN single point, 18 runs: from 6 s (9 atoms, 192 k-points, light settings) to 28 s (18 atoms, 96 k-points, spin-polarised, light settings) on 4 vCPUs, summing to 4.8 min.", "Our DFT code, r²SCAN relaxation, 2 runs (9 atoms): 7 s (320 k-points, 5 steps) and 11 s (648 k-points, 4 steps) on 16 vCPUs (AMD EPYC).", "Our DFT code, r²SCAN single point with band energies (9 atoms, 320 k-points, bands at 150 k-points): 8 s on 16 vCPUs (AMD EPYC).", "Our DFT code, r²SCAN single point with density of states (9 atoms, 192 k-points, 1,536-point k-mesh for the density of states): 21 s on 4 vCPUs (AMD EPYC).", "Our DFT code, r²SCAN+SOC single point with density of states (9 atoms, 192 k-points, 1,536-point k-mesh for the density of states): 24 s on 16 vCPUs (AMD EPYC).", "Together these used 35 vCPU-minutes."]}}